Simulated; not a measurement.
{"formula": "Sr2Hf3O8", "space_group": "C2/m", "property": "point defect", "of": {"defect": "interstitial H"}, "method": {"name": "HSE06 supercell at one k-point, with the atoms held where r²SCAN left them after a search in PBEsol, and corrected for its size", "program": "VASP 6.6.1, with our DFT code for the band gap and the permittivities, and pydefect 0.10.1 for the correction", "known_error": "Hydrogen's levels were 0.09 eV from measured ones on average in eight semiconductors, though in wide gaps it came out deep where a shallow state is also seen."}, "notes": ["Charges from +1 to −1 were calculated, in a supercell of 65 atoms whose images lie 9.9 Å apart. There, at one mean-value k-point, away from Γ, VASP relaxed eleven defect structures with PBEsol, and then, with r²SCAN, the best at each charge that the defect held. A relaxation stops, often at its first step in the second functional, once it is predicted to gain under 4 meV more in the first or 8 meV in the second, and that gain is counted. One that runs out of steps may have up to 50 meV left. The size correction (after Kumagai and Oba) uses a static permittivity of 9.4 to 17.6 by axis.", "VASP then ran HSE06 on four of the defect's structures and on the perfect cell, with the atoms held. Those are the states that were stable in r²SCAN or might become so, and the hybrid hasn't tested any other charge. The valence-band top is the perfect cell's highest level, moved by r²SCAN's step from its k-point to the true top, and the gap of 6.0 eV is HSE06's by our DFT code. These values leave out spin–orbit coupling, which hardly changes the ground state's gap.", "Only its likeliest places were calculated, so a lower one may have been missed. Only the nearest neighbours are listed, so longer bonds may be left out.", "The remaining notes are on the crystal's structure and ground state.", "The gap in r²SCAN is typically 20 to 30% too narrow, by our tests."], "caution": "Some of these results are doubtful; see the notes after them.", "values": {"host_band_gap_eV": 5.95, "stable_charges": [1, -1], "transition_levels": [{"charges": "+1/-1", "above_valence_band_eV": 4.31, "below_conduction_band_eV": 1.64}]}, "structure": {"cell": {"a": 11.859, "b": 6.515, "c": 5.451, "beta": 110.71}, "sites": [["Sr", "4i", 0.2798, 0, 0.8409], ["Hf", "2a", 0, 0, 0], ["Hf", "4h", 0, 0.2629, 0.5], ["O", "4i", 0.0961, 0, 0.4071], ["O", "4i", 0.3969, 0, 0.5445], ["O", "8j", 0.1027, 0.2169, 0.8912]], "relaxed_in": "r²SCAN", "starting_structure": "a calculated one from the Alexandria database"}, "ground_state": {"method": "r²SCAN", "program": "our DFT code", "energy_above_hull_meV_per_atom": 69, "magnetic_order": "none"}, "notes_on_the_results": {"notes": ["As the Fermi level rises through the gap, the defect's charge goes from +1 to −1. (+1/−1) lies 4.31 eV above the valence-band top and 1.64 eV below the conduction-band bottom. It takes more than one electron at once (negative U), and there the charge 0 lies 1.40 eV higher.", "Counting from the valence-band top, the study from r²SCAN's energies, in the same gap, has (+1/−1) at 4.21 eV.", "At a charge of +1, it has 1 O at 0.98 Å. At a charge of −1, it has 2 Hf at 1.89 to 1.99 Å, 4 O at 2.14 to 2.28 Å and 1 Sr at 2.31 Å.", "HSE06 often makes so wide a gap too narrow, by a few tenths of an eV or, in the widest, by over 2 eV, so levels may lie further from one edge or both than is given, and one just inside the true gap may be missed."]}, "run_times": {"this_property": ["Our DFT code, r²SCAN single point (13 atoms, 48 k-points): 8 s on 4 vCPUs (Intel Xeon 6975P-C).", "Our DFT code, HSE06 single point with band energies (13 atoms, 30 k-points, bands at 5 k-points): 40 s on 16 vCPUs (AMD EPYC).", "Our DFT code, r²SCAN single point with band energies (13 atoms, 135 k-points, bands at 4 k-points): 20 s on 4 vCPUs (Intel Xeon 6975P-C).", "Our DFT code, r²SCAN DFPT Γ-point phonons, permittivity and Born charges with their ground state (13 atoms, 48 k-points, further k-points of its own for the field's response): 5 s on one H100 GPU.", "pydefect, finite-size charge corrections, 19 runs: 2 to 3 s each on 4 vCPUs (AMD EPYC), summing to 42 s.", "Its runs, timed or not, include those on the perfect crystal, and the semilocal search for the defect's structures."]}}